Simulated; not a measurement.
{"formula": "SeS2", "space_group": "P1", "property": "dielectric response", "method": {"name": "r²SCAN perturbation theory for the field, and r²SCAN+rVV10 finite displacements for the vibrations, at 0 K", "program": "dft", "known_error": "In our tests against measurements, in r²SCAN, electronic permittivities of main-group and closed-shell compounds were typically 4% too high (65 crystals), and static ones under 20 were 4% off (85, mostly measured at room temperature)."}, "notes": ["The indices and the reflectance, at normal incidence, hold well below the gap and above the vibrations, and the polarisability is by Clausius and Mossotti's relation. A single permittivity is a mean over directions, and the single index and the reflectance follow from the mean electronic permittivity. The principal indices are listed lowest first, and the birefringence is their spread.", "Tensors have x along a and y in the plane of a and b, and a Born tensor is that of the atom at its site's listed position, with a row for each direction of the field. An element's sites are numbered in the structure's order.", "The listed frequencies are harmonic, at Γ and transverse, with each degenerate set given once. Stability away from Γ wasn't calculated.", "The static permittivity is for a cell that keeps its shape, so it leaves out any part from a piezoelectric strain.", "The remaining notes are on the crystal's structure and ground state.", "The gap in r²SCAN+rVV10 is typically 20 to 30% too narrow, by our tests."], "structure": {"cell": {"a": 4.532, "b": 6.285, "c": 6.257, "alpha": 78.89, "beta": 88.56, "gamma": 69.65}, "sites": [["Se", "1a", 0, 0, 0], ["Se", "1a", 0.0176, 0.0066, 0.3744], ["S", "1a", 0.1636, 0.3077, 0.3815], ["S", "1a", 0.5703, 0.2996, 0.8747], ["S", "1a", 0.7155, 0.5695, 0.7451], ["S", "1a", 0.752, 0.5701, 0.4123]], "relaxed_in": "r²SCAN+rVV10", "starting_structure": "a calculated one from the Alexandria database"}, "values": {"static_permittivity": 5.39, "electronic_permittivity": 5.18, "ionic_permittivity": 0.21, "refractive_index": 2.28, "principal_refractive_indices": [2.053, 2.307, 2.448], "birefringence": 0.395, "reflectance_below_the_gap": 0.152, "electronic_polarisability_Å3_per_formula_unit": 11.4, "static_permittivity_tensor": [[4.34, 0.19, 0.06], [0.19, 5.76, -0.01], [0.06, -0.01, 6.06]], "electronic_permittivity_tensor": [[4.23, 0.11, 0.06], [0.11, 5.31, 0.02], [0.06, 0.02, 5.99]], "born_charges_e": [{"site": "Se1", "mean": -0.03, "tensor": [[-0.11, -0.19, 0.08], [-0.05, -0.26, -0.14], [0.14, -0.07, 0.28]]}, {"site": "Se2", "mean": 0.18, "tensor": [[0.1, 0.54, -0.07], [0.75, 0.42, 0.23], [0.11, 0.25, 0.02]]}, {"site": "S1", "mean": -0.06, "tensor": [[-0.02, 0, 0], [-0.23, 0.02, 0.23], [-0.06, -0.54, -0.18]]}, {"site": "S2", "mean": 0.13, "tensor": [[0.19, -0.03, 0.02], [0.04, 0.41, -0.35], [-0.11, 0.15, -0.2]]}, {"site": "S3", "mean": -0.16, "tensor": [[-0.15, 0.24, -0.09], [0.07, -0.43, -0.09], [-0.03, -0.02, 0.1]]}, {"site": "S4", "mean": -0.06, "tensor": [[-0.01, -0.57, 0.07], [-0.58, -0.15, 0.12], [-0.05, 0.23, -0.02]]}], "infrared_active_frequencies_cm-1": [33, 64, 80, 98, 112, 171, 181, 207, 250, 261, 347, 349, 399, 454, 461], "permittivity_that_each_adds": [0.01, 0.02, 0.02, 0.05, 0.01, 0.01, 0.01, 0.04, 0.0, 0.01, 0.01, 0.01, 0.0, 0.0, 0.0], "other_optical_frequencies_cm-1": [], "highest_polar_longitudinal_frequency_cm-1": 461}, "ground_state": {"method": "r²SCAN+rVV10", "program": "dft", "energy_above_hull_meV_per_atom": 45, "magnetic_order": "none"}, "notes_on_the_results": {"notes": ["Of the 0.21 that the ions add to the mean permittivity, 0.05 comes from the vibration at 98 cm⁻¹ (kinetic energy 88% S and 12% Se), 0.04 from that at 207 cm⁻¹ (80% S and 20% Se) and 0.02 from that at 64 cm⁻¹ (74% Se and 26% S). The polar vibrations' mean frequency, weighted by what each adds and taken over inverse squares, is 86 cm⁻¹.", "The lowest optical vibration's kinetic energy is 63% S and 37% Se, and the highest one's 99% S."]}, "run_times": {"this_property": ["r²SCAN+rVV10 finite-difference Γ-point phonons with their ground state (6 atoms, 96 k-points): 47 s on 16 vCPUs (AMD EPYC).", "r²SCAN DFPT permittivity and Born charges with their ground state (6 atoms, 96 k-points, further k-points of its own for the field's response): 19 s on 16 vCPUs (AMD EPYC).", "Together these used 18 vCPU-minutes."]}}